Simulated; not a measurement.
{"formula": "Sc4In5Ga2", "space_group": "P2/m", "property": "relaxed structure and formation energy", "method": {"name": "r²SCAN", "program": "dft", "known_error": "On alloys and other crystals with few anions or none in our tests, it missed measured formation enthalpies by 0.05 eV per atom and volumes by 1.5% on average. Its competing phases and elements may have used any of our builds. Put on one zero, their energies agreed within 0.13 meV per atom in nine of ten, but about one magnetic run in fifty ended in another state."}, "notes": ["A learned potential took the relaxation's first steps, and DFT finished it. No distortion of lower symmetry was looked for, except any that an order of spins or orbitals brings, so the crystal may be unstable against one.", "The hull is built from a list of measured and predicted phases of these elements, in the same method. Most of those were relaxed by a learned potential and then loosely by DFT, which in a few left the potential's cell as it was.", "In our tests the cohesive energies of 22 transition metals missed by 0.4 eV per atom on average, and a compound carries its elements' errors in proportion.", "The states at the Fermi level are averaged over about 0.1 eV.", "A label such as Sc1 counts that element's sites, in the structure's order.", "The formation energy is relative to hcp Sc (ferromagnetic in r²SCAN, unlike the real metal; the moments lower that metal by about 40 meV per Sc atom), tetragonal In and α-Ga.", "Our list of phases has no other structure of this formula, so none was compared."], "caution": "Some of these results are doubtful; see the notes after them.", "values": {"formation_energy_eV_per_atom": -0.523, "energy_above_hull_meV_per_atom": 23, "cohesive_energy_eV_per_atom": 3.59, "band_gap_eV": 0.0, "states_at_fermi_level_per_eV_per_atom": 0.51, "unenhanced_sommerfeld_coefficient_mJ_per_K2_per_mol_of_atoms": 1.2, "density_g_per_cm3": 6.31, "volume_Å3_per_atom": 21.36, "magnetic_order": "antiferromagnetic", "kind_of_order_is_decided_in_this_method": true, "net_moment_μB_per_formula_unit": 0.0, "dimensions_of_bonding": 3, "is_polar": false, "nearest_neighbours_Å": {"Ga–Ga": 2.58, "In–Ga": 2.86, "Sc–Ga": 2.87, "In–In": 2.99}, "neighbours": {"Sc1": "4 Ga (2 at 2.87 and 2 at 2.94 Å), 6 In (4 at 3.12 and 2 at 3.16 Å) and 2 Sc at 3.28 Å", "Sc2": "2 Ga at 2.87 Å, 8 In at 3.10 to 3.28 Å and 2 Sc at 3.28 Å", "In1": "6 In (2 at 2.99, 2 at 3.00 and 2 at 3.28 Å) and 4 Sc at 3.11 Å", "In2": "1 Ga at 2.88 Å, 4 In (1 at 3.00, 1 at 3.12 and 2 at 3.28 Å) and 6 Sc (4 at 3.12 and 2 at 3.28 Å)", "In3": "1 Ga at 2.86 Å, 4 In (1 at 2.99, 1 at 3.12 and 2 at 3.28 Å) and 6 Sc (2 at 3.10, 2 at 3.16 and 2 at 3.17 Å)", "Ga": "3 Ga (1 at 2.58 and 2 at 3.28 Å), 2 In at 2.86 and 2.88 Å and 6 Sc (4 at 2.87 and 2 at 2.94 Å)"}, "lowest_mixture_of_other_formulas": [{"formula": "ScIn2", "space_group": "Cmmm", "share_of_atoms": 0.545, "formation_energy_eV_per_atom": -0.467, "structure_is_from": "the Materials Project"}, {"formula": "Sc2InGa2", "space_group": "P4/mbm", "share_of_atoms": 0.455, "formation_energy_eV_per_atom": -0.64, "structure_is_from": "Alexandria"}], "energy_above_that_mixture_meV_per_atom": 23}, "structure": {"cell": {"a": 7.574, "b": 3.282, "c": 9.49, "beta": 95.07}, "sites": [["Sc", "2m", 0.2507, 0, 0.5608], ["Sc", "2m", 0.3236, 0, 0.13], ["In", "1b", 0, 0.5, 0], ["In", "2n", 0.0507, 0.5, 0.3169], ["In", "2n", 0.327, 0.5, 0.8446], ["Ga", "2n", 0.431, 0.5, 0.3708]], "relaxed_in": "r²SCAN", "before_relaxation": {"source": "a calculated one from the Alexandria database", "space_group": "P2/m", "cell": {"a": 7.663, "b": 3.288, "c": 9.545, "beta": 95.2}, "sites": [["Sc", "2m", 0.2545, 0, 0.5655], ["Sc", "2m", 0.3166, 0, 0.1341], ["In", "1b", 0, 0.5, 0], ["In", "2n", 0.0469, 0.5, 0.32], ["In", "2n", 0.3333, 0.5, 0.8501], ["Ga", "2n", 0.4281, 0.5, 0.3707]]}}, "notes_on_the_results": {"notes": ["DFT often gives a metal weak moments that the real one lacks, so this one's may not be real."]}, "run_times": {"relaxation_and_ground_state": ["The learned potential PET-MAD, first guess at the structure, which DFT may not use (11 atoms): 12 s on 4 vCPUs (AMD EPYC).", "r²SCAN single point, 2 runs (11 atoms): 14 s (140 k-points, light settings) and 23 s (48 k-points, spin-polarised) on 4 vCPUs (AMD EPYC).", "r²SCAN single point, 27 runs (spin-polarised): from 9 s (11 atoms, 144 k-points, light settings) to 75 s (44 atoms, 36 k-points, light settings) on 16 vCPUs, summing to 13 min.", "r²SCAN relaxation, 3 runs (spin-polarised): from 26 s (11 atoms, 160 k-points, 5 steps) to 1.7 min (22 atoms, 216 k-points, 4 steps) on 16 vCPUs (AMD EPYC), summing to 3.4 min.", "r²SCAN single point with band energies (22 atoms, 216 k-points, bands at 168 k-points, spin-polarised): 1.8 min on 16 vCPUs (AMD EPYC).", "Together these used 5.0 vCPU-hours."]}}